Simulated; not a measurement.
{"formula": "Fe5SiC", "space_group": "Cmc2_1", "property": "Bader charges", "method": {"name": "r²SCAN, with Bader's analysis of the density", "program": "our DFT code", "known_error": "In our tests on over 100 crystals, our DFT code's and VASP's mean charges of an element differed by 0.01 e in the median, and by about 0.3 e at most, in perchlorates, where our DFT code's match a calculation with all the electrons."}, "notes": ["Sites are numbered by element in the order of the structure's list, and are given only where an element's atoms differ by 0.05 e or more.", "A Bader charge is not an oxidation state: in a salt it's usually smaller, and in an alloy it also counts how the atoms share the space.", "Our own script averages the atoms' charges, and gives any maximum of the density on a bond between two like atoms of a non-metal or metalloid to those atoms.", "Electrons between the atoms, as in an electride, count as an atom's unless the density has a maximum there.", "The remaining notes are on the crystal's structure and ground state.", "r²SCAN puts the magnetic metals Cr, Fe and Co too low in energy beside many of their compounds, so one that has been made can seem unstable, most of all where that element is among its competing phases.", "r²SCAN can give a metal moments that are too large, or that the real one lacks, and can choose the wrong order."], "values": {"mean_charges_e": {"Fe": 0.31, "Si": -0.25, "C": -1.3}, "charges_of_unlike_sites_e": {"Fe1": 0.33, "Fe2": 0.41, "Fe3": 0.23, "Fe4": 0.16, "Fe5": 0.4, "Fe6": 0.4}, "mean_basin_volumes_Å3": {"Fe": 10.4, "Si": 12.8, "C": 8.8}}, "structure": {"cell": {"a": 10.031, "b": 7.897, "c": 7.425}, "sites": [["Fe", "4a", 0, 0.0386, 0.0239], ["Fe", "4a", 0, 0.3445, 0.5], ["Fe", "8b", 0.1195, 0.3192, 0.9977], ["Fe", "8b", 0.1242, 0.4953, 0.2501], ["Fe", "8b", 0.1519, 0.1588, 0.3147], ["Fe", "8b", 0.1525, 0.1649, 0.6911], ["Si", "8b", 0.2477, 0.0776, 1.0019], ["C", "4a", 0, 0.2982, 0.2145], ["C", "4a", 0, 0.3128, 0.7815]], "relaxed_in": "r²SCAN", "starting_structure": "a calculated one from the Materials Project"}, "ground_state": {"method": "r²SCAN", "program": "our DFT code", "energy_above_hull_meV_per_atom": 68, "magnetic_order": "ferromagnetic"}, "run_times": {"this_property": ["Our DFT code, r²SCAN single point with Bader charges (28 atoms, 320 k-points, spin-polarised): 7.2 min on 16 vCPUs (Intel Xeon)."]}}